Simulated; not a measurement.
{"fragment": "H2", "formula": "H2", "covered_by": "hfac*, 4 in the cell, or 2.5 a nm²", "abbreviations": {"hfac": "hexafluoroacetylacetonate, C5HO2F6"}, "face": "Ir(111)", "about": "Part of a network of reactions for the thermal atomic layer deposition of Ir on itself. The slab was cut from the crystal at rev-vdW-DF2's lattice (a = 3.859 Å), and is 11.1 Å thick, with its lowest 67% of atoms held. In rev-vdW-DF2's tests of this slab with Cl, CO and an adatom, a finer k-mesh than the energies' moved an energy of adsorption by up to 0.02 eV (1.0%), a wider cell (where the site was the same) by 0.05 eV (2.3%), and more held layers by 0.06 eV (2.9%), where the percentages are of those energies' mean size.", "method": "Plane-wave PAW DFT in our DFT code. rev-vdW-DF2 made the structures and vibrations, from starts that learned potentials proposed, and r²SCAN+rVV10, optB88-vdW and RPBE are single points on those structures. optB88-vdW is close kin to rev-vdW-DF2, so their agreement shows little. RPBE has no dispersion, so it binds large fragments too weakly, to the slab and to each other. A star marks what is adsorbed. Energies are electronic, with no zero-point energy unless they say so. PET-MAD ran with D3 dispersion. The slab is Ir150, with its lowest 100 atoms held, in a cell of 1.61 nm² by 30 Å, with a dipole correction. Its k-mesh is 2×2 shifted for structures and 3×3 shifted for energies, which are extrapolated from a Gaussian smearing of 0.2 eV. Each energy had a search for lower electronic states. rev-vdW-DF2's also tested for a magnet, and the other methods have spin only where it found one. In a bond or a structure the slab's atoms are marked (s) and the layer's (l), and z is from the slab's highest atom under the layer alone. Atoms count as bonded within 1.22 times the sum of their covalent radii plus 0.1 Å, and hollows of different stacking aren't told apart. Wavenumbers are with the slab held still, so by the reduced mass the stretch of a bond to one of its atoms is too low, by up to about half where that atom is much the lighter. The layer is held still too, so the stretch of a heavy atom's bond to one of its light atoms can be several times too low. The layer's copies are spectators, and whatever the equation names is added to them. Every structure has that same count, which stay whole on the slab but are arranged anew, and its energy is taken against the layer alone, as its own search arranged it, which needn't be the lowest way. What is added can squeeze the spectators into the rest of a small cell, which can cost more than on a wide face at this coverage. Only a metal atom that is added, bare or in a complex, may bond to spectators, and not if one of its ligands is their like. Any other bond to one counts as another species, and so as another step. Whether such a layer would form, or last at a process's temperature, isn't tested here.", "the_layer_alone_in_rev-vdW-DF2": {"copies_by_their_bonds": {"C to 1 Ir (×2); O to 1 Ir (×2)": 4}}, "known_errors": ["Against 9 binding energies of H, O and small molecules on Ru, Rh and Ir, derived from measurements, the mean absolute error was 0.33 eV (29% of the mean size) in rev-vdW-DF2, 0.49 (43%) in r²SCAN+rVV10, 0.33 (29%) in optB88-vdW and 0.29 (25%) in RPBE. In rev-vdW-DF2, all of them were too strong. RPBE's error is mostly that of NH₃ and two alkanes, which it binds too weakly or not at all. In rev-vdW-DF2, 7 differences between them of over 0.2 eV (0.61 on average) were 25% off, and 100% had the right sign. So rev-vdW-DF2 missed our pass mark (0.2 eV and 25%, with differences under 50% off and 85% right in sign). Trends between faces are barely tested. No measured case had a halogen, a precursor or a large ligand, or was on Mo or a compound.", "That check is of clean faces. Among spectators only two values were checked, water's binding among O on Ru and CO's barrier to burning among O on Rh (with 0.44 of a layer, against the measured 0.5), and the mean absolute error was 0.18 eV (20% of the mean size) in rev-vdW-DF2, 0.33 (37%) in r²SCAN+rVV10, 0.18 (21%) in optB88-vdW and 0.27 (30%) in RPBE. These are too few for a pass.", "A lower arrangement may exist. A fragment that is no step's reactant has seldom had such a start.", "Of 161 random states and tops on covered faces, a search twice as long from another seed found one lower by over 0.1 eV for 29 (18%), by 1.12 eV at most, and only a higher one for 25. It found one for 1 of the 2 that had none.", "In 14 random cases with no spin in the narrower cells, VASP's r²SCAN+rVV10 gave the saddles' heights over their two ends within 0.008 eV of this program's on average (1.0% of their mean size), and 0.04 eV at worst."], "search": "The learned potential PET-MAD relaxed 56 starts, and then 32 changes to the lowest. The starts brought the free molecule down onto the layer or into a hole in it, or took its poses from the clean face, so a lower form may lie behind a barrier. Some were set aside, as it broke up (13 starts); a spectator broke up (1 start); it bonded to a spectator (1 start). Another learned potential relaxed the lowest again. DFT relaxed 4 of the proposed structures.", "reaction": "H2(g) → H2*", "its_energy_eV": {"covered": {"rev-vdW-DF2": -0.05, "r²SCAN+rVV10": -0.04, "optB88-vdW": -0.07, "RPBE": 0.0, "range": "0.07 eV, of values near zero (0.03 eV without RPBE)", "signs": "too near zero to tell"}, "clean": {"rev-vdW-DF2": -0.05, "r²SCAN+rVV10": -0.06, "optB88-vdW": -0.06, "RPBE": 0.02}}, "entrance": "PET-MAD pressed the molecule through the layer onto the slab and lifted it off in several ways, and DFT relaxed only the highest point of the lowest one or two, with the height of its centre held and springs that keep its bonds from stretching far, which can raise it. A point whose layer then moved by over 0.8 Å is passed over, so the easiest way in may be lower. It lay 6.7 Å from the slab, and at -0.04 eV against the free molecule in rev-vdW-DF2. So no clear barrier over the gas was seen, but the potential may hide one further in. The layer moved by up to 0.4 Å in that relaxation, so a point further in may lie higher.", "in_rev-vdW-DF2": {"bonded": "it lies clear of the slab", "bonded_on_the_clean_face": "no bond to the slab", "bonds_to_the_slab_Å": "none, and the nearest contact is 6.15 Å", "own_bonds_Å": {"H1–H2": 0.75}, "bader_charge_e": 0.01, "bader_charges_e": {"H1": 0.0, "H2": 0.0}, "work_function_eV": {"the_layer_alone": 6.15, "with_it": 6.15}, "wavenumbers_cm-1": "35i 79 96 113 155 4300", "to_the_nearest_spectators_Å": ["H2–F(l) 2.97", "H1–F(l) 3.04", "H2–F(l) 4.71"], "structure_Å": "H1 0.00 0.00 6.13; H2 0.30 0.65 5.92; F(l) 1.12 1.22 3.13; F(l) -1.09 -1.27 3.59; F(l) -0.42 4.22 2.93"}, "notes": ["Some of the clean face's values are from a cell of another width."], "doubts": ["Some of these results are doubtful; see the notes after them."], "notes_on_the_results": {"doubts": ["In rev-vdW-DF2 3 of 4 starts of H2* didn't stay as they were. The lowest of those became 2 H*, 0.50 eV below the given state, which may be short-lived.", "On PET-MAD 15 of 56 starts of H2* broke up, so it may split where it reaches the slab, as most of those starts put it in a ready hole in the layer. Its state is only the lowest that stayed whole."]}, "run_times": ["a search for a fragment's layers with the learned potential PET-MAD (234 atoms): 5,997 s on 16 vCPUs (AMD EPYC).", "anneals by molecular dynamics, and relaxations with a learned potential, and not DFT (206 atoms): 168 s on one shared H100.", "relaxations with a learned potential, and not DFT, 2 runs (206 to 208 atoms): 2 s each on one shared H100.", "rev-vdW-DF2 relaxation of a slab in our DFT code, 8 runs (206 to 208 atoms): 479 to 1,950 s each on 16 vCPUs (AMD EPYC, Intel Xeon).", "rev-vdW-DF2 single point on a slab in our DFT code, with a search for lower electronic states, 4 runs (206 to 208 atoms): 1,373 to 3,126 s each on 32 vCPUs (AMD EPYC, Intel Xeon).", "a search for a fragment's poses with the learned potential PET-MAD (152 atoms): 260 s on 16 vCPUs (AMD EPYC).", "a search for a fragment's poses among spectators with the learned potential PET-MAD (208 atoms): 2,609 s on 16 vCPUs (Intel Xeon).", "r²SCAN+rVV10 single point on a slab in our DFT code, with a search for lower electronic states, 3 runs (206 to 208 atoms): 541 to 1,226 s each on 32 vCPUs (AMD EPYC, Intel Xeon).", "optB88-vdW single point on a slab in our DFT code, with a search for lower electronic states, 3 runs (206 to 208 atoms): 188 to 593 s each on 32 vCPUs (AMD EPYC, Intel Xeon).", "RPBE single point on a slab in our DFT code, with a search for lower electronic states, 3 runs (206 to 208 atoms): 146 to 225 s each on 32 vCPUs (AMD EPYC, Intel Xeon).", "rev-vdW-DF2 single point on a slab in our DFT code, with a search for lower electronic states (206 atoms): 130 s on 16 vCPUs (AMD EPYC).", "rev-vdW-DF2 force constants of an adsorbate by finite differences in our DFT code (208 atoms): 1,747 s on 16 vCPUs (Intel Xeon).", "rev-vdW-DF2 relaxation with a molecule's height held in our DFT code, with the learned potential PET-MAD choosing the steps, 2 runs (208 atoms): 351 to 573 s each on 16 vCPUs (AMD EPYC, Intel Xeon)."]}